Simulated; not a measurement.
{"formula": "CaZrTeO6", "space_group": "P-31c", "property": "dielectric response", "method": {"name": "r²SCAN perturbation theory, at 0 K", "program": "dft", "known_error": "In our tests against measurements, in r²SCAN, electronic permittivities under 5, in transition metals' compounds, were typically 10% off (4 crystals), and static ones under 20 were 4% off (85, mostly measured at room temperature)."}, "notes": ["The indices and the reflectance, at normal incidence, hold well below the gap and above the vibrations, and the polarisability is by Clausius and Mossotti's relation. A single permittivity is a mean over directions, and the single index and the reflectance follow from the mean electronic permittivity. The principal indices are listed lowest first, and the birefringence is their spread.", "Tensors have x along a and y in the plane of a and b, and a Born tensor is that of the atom at its site's listed position, with a row for each direction of the field.", "The listed frequencies are harmonic, at Γ and transverse, with each degenerate set given once. Stability away from Γ wasn't calculated.", "The values leave out spin–orbit coupling.", "The remaining notes are on the crystal's structure and ground state.", "The crystal lies 43 meV per atom above another structure of this formula, one from our own calculations in space group Pna2_1.", "The gap in r²SCAN is typically 20 to 30% too narrow, by our tests."], "values": {"static_permittivity": 12.1, "electronic_permittivity": 3.56, "ionic_permittivity": 8.55, "refractive_index": 1.89, "principal_refractive_indices": [1.718, 1.965, 1.965], "birefringence": 0.247, "reflectance_below_the_gap": 0.094, "electronic_polarisability_Å3_per_formula_unit": 13.5, "static_permittivity_tensor": [[13.1, 0, 0], [0, 13.1, 0], [0, 0, 10.1]], "electronic_permittivity_tensor": [[3.86, 0, 0], [0, 3.86, 0], [0, 0, 2.95]], "born_charges_e": [{"site": "Ca", "mean": 2.65, "tensor": [[2.51, -0.02, 0], [0.02, 2.51, 0], [0, 0, 2.92]]}, {"site": "Zr", "mean": 4.84, "tensor": [[5.74, 0, 0], [0, 5.74, 0], [0, 0, 3.05]]}, {"site": "Te", "mean": 4.87, "tensor": [[5.62, 0, 0], [0, 5.62, 0], [0, 0, 3.37]]}, {"site": "O", "mean": -2.06, "tensor": [[-2.76, -0.55, 0.33], [-0.44, -1.86, -0.33], [0.27, -0.43, -1.56]]}], "infrared_active_frequencies_cm-1": [97, 172, 184, 191, 195, 252, 284, 336, 439, 497, 505, 564, 593, 642], "permittivity_that_each_adds": [1.05, 0.0, 0.66, 1.16, 0.13, 0.2, 2.02, 0.45, 1.62, 0.53, 0.3, 0.1, 0.19, 0.14], "other_optical_frequencies_cm-1": [73, 95, 112, 226, 252, 259, 290, 316, 339, 346, 451, 494, 531, 573, 631, 636, 644, 685, 687, 689], "highest_polar_longitudinal_frequency_cm-1": 731}, "structure": {"cell": {"a": 5.378, "c": 9.818}, "sites": [["Ca", "2b", 0, 0, 0], ["Zr", "2c", "1/3", "2/3", 0.25], ["Te", "2d", "2/3", "1/3", 0.25], ["O", "12i", 0.0247, 0.3799, 0.6407]], "relaxed_in": "r²SCAN", "starting_structure": "a calculated one from the Alexandria database"}, "ground_state": {"method": "r²SCAN", "program": "dft", "energy_above_hull_meV_per_atom": 43, "magnetic_order": "none"}, "notes_on_the_results": {"notes": ["Of the 8.55 that the ions add to the mean permittivity, 2.02 comes from the vibration at 284 cm⁻¹ (kinetic energy 55% Zr and 36% O), 1.62 from that at 439 cm⁻¹ (88% O and 11% Te) and 1.16 from that at 191 cm⁻¹ (65% Ca and 29% O). The lowest vibration that adds 0.1 or more is at 97 cm⁻¹ (53% Zr, 29% Te and 15% O), and adds 1.05. The polar vibrations' mean frequency, weighted by what each adds and taken over inverse squares, is 201 cm⁻¹.", "The lowest optical vibration's kinetic energy is 41% Te, 30% Zr and 29% O, and the highest one's 99% O.", "The structure's symmetry forbids piezoelectricity."]}, "run_times": {"this_property": ["r²SCAN DFPT Γ-point phonons, permittivity and Born charges with their ground state (18 atoms, 48 k-points, further k-points of its own for the field's response): 37 s on 16 vCPUs (AMD EPYC)."]}}